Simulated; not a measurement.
{"formula": "C4H12O10Sr", "space_group": "P-1", "property": "band gap under pressure", "method": {"name": "r²SCAN+rVV10, from cells of slightly less and more volume with the shape and atoms relaxed, at 0 K", "program": "dft", "known_error": "In our tests of r²SCAN on nine mostly stiff crystals without moments, the gap's dE/d ln V was on average 1.0 eV from the measured one and its dE/dP 7 meV per GPa, though a soft crystal's error per GPa can be many times that."}, "notes": ["The remaining notes are on the crystal's structure and ground state.", "The gap in r²SCAN+rVV10 is typically 20 to 30% too narrow, by our tests."], "caution": "Some of these results are doubtful; see the notes after them.", "structure": {"cell": {"a": 6.244, "b": 8.421, "c": 10.256, "alpha": 95.89, "beta": 105.22, "gamma": 107.09}, "sites": [["Sr", "2i", 0.1523, 0.2936, 0.2244], ["H", "2i", 0.0357, 0.2588, 0.7923], ["H", "2i", 0.1933, 0.5127, 0.9315], ["H", "2i", 0.244, 0.7783, 0.0521], ["H", "2i", 0.2034, 0.9467, 0.0513], ["H", "2i", 0.2163, 0.8681, 0.6334], ["H", "2i", 0.2883, 1.0181, 0.7618], ["H", "2i", 0.267, 0.2696, 0.6247], ["H", "2i", 0.2484, 0.0124, 0.4134], ["H", "2i", 0.3195, 0.5301, 0.5706], ["H", "2i", 0.4138, 0.1885, 0.0248], ["H", "2i", 0.4838, 0.1602, 0.4486], ["H", "2i", 0.5313, 0.1521, 0.1684], ["C", "2i", 0.0826, 0.3702, 0.7455], ["C", "2i", 0.1167, 0.6545, 0.3856], ["C", "2i", 0.3099, 0.3789, 0.7069], ["C", "2i", 0.4864, 0.3605, 0.8336], ["O", "2i", 0.1167, 0.8237, 0.0215], ["O", "2i", 0.1154, 0.5192, 0.8359], ["O", "2i", 0.1804, 0.5296, 0.411], ["O", "2i", 0.2041, 0.8002, 0.4619], ["O", "2i", 0.2202, 0.8944, 0.7294], ["O", "2i", 0.3141, 0.1297, 0.4045], ["O", "2i", 0.3394, 0.5131, 0.099], ["O", "2i", 0.3798, 0.1484, 0.1062], ["O", "2i", 0.4057, 0.5326, 0.6674], ["O", "2i", 0.4419, 0.2155, 0.8652]], "relaxed_in": "r²SCAN+rVV10", "starting_structure": "a measured one from the Crystallography Open Database"}, "values": {"gap_slope_with_pressure_meV_per_GPa": null, "gap_slope_with_log_volume_eV": null, "least_direct_gap_slope_with_log_volume_eV": null, "hydrostatic_bulk_modulus_GPa": null}, "ground_state": {"method": "r²SCAN+rVV10", "program": "dft", "energy_above_hull_meV_per_atom": 74, "band_gap_eV": 4.84, "magnetic_order": "none"}, "notes_on_the_results": {"notes": ["Under pressure the structure rearranges, with atoms moving by up to 0.13 Å, so the numbers that follow may be far off, and don't count as results. With 2% less and more volume (steps of 0.02 in ln V), and the shape and atoms relaxed, the pressure changes by +0.46 and −0.57 GPa, which is a bulk modulus of 25.9 GPa. Each 1% of volume changes a by 0.48%, b by 0.50% and c by 0.40%, and the angles too. The r²SCAN+rVV10 gap changes by −43 meV when squeezed and by +40 meV when stretched, so dE/d ln V is 2.07 eV and dE/dP is −79.9 meV per GPa. The least direct gap changes by −40 meV when squeezed and by +38 meV when stretched, so its dE/d ln V is 1.95 eV and its dE/dP is −75.3 meV per GPa."]}, "run_times": {"this_property": ["r²SCAN+rVV10 relaxation in a fixed cell, 11 runs (54 atoms, 90 k-points): from 23 s (1 step) to 99 s (8 steps) on 16 vCPUs (AMD EPYC), summing to 13 min.", "r²SCAN+rVV10 single point with band energies, 3 runs (54 atoms, 24 k-points): from 16 s (bands at 50 k-points) to 18 s (bands at 42 k-points) on 16 vCPUs (AMD EPYC), summing to 50 s.", "Together these used 3.6 vCPU-hours."]}}